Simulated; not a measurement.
{"formula": "C10H8N2O4", "space_group": "P2_1", "property": "spin–orbit splittings at the band edges", "method": {"name": "r²SCAN with spin–orbit coupling", "program": "dft", "known_error": "In our tests on 11 semiconductors with no atom heavier than tellurium, r²SCAN's split-off energies were typically 5% under the measured ones (in Carrier and Wei, arXiv:cond-mat/0403409), while its gaps are usually too narrow, and its spin splittings have had only one test against measurement (Sakano et al., arXiv:1205.3005)."}, "notes": ["The bands, and so the gap, were made self-consistent with spin–orbit coupling, with no atom moved.", "Coordinates of k are in the reciprocal axes of the conventional cell.", "The remaining notes are on the crystal's structure and ground state.", "In a crystal of molecules, the gap in r²SCAN+rVV10 was typically 35 to 45% narrower than by G₀W₀ in our tests."], "structure": {"cell": {"a": 6.591, "b": 6.891, "c": 10.308, "beta": 108.18}, "sites": [["C", "2a", 0.0131, 0, 0.4783], ["C", "2a", 0.0204, 0.9591, 0.3479], ["C", "2a", 0.0783, 0.7476, 0.0997], ["C", "2a", 0.1566, 0.7277, 0.978], ["C", "2a", 0.1944, 0.9854, 0.5911], ["C", "2a", 0.212, 0.9007, 0.3295], ["C", "2a", 0.3678, 0.8367, 0.0156], ["C", "2a", 0.3824, 0.9255, 0.5692], ["C", "2a", 0.3932, 0.9266, 0.1522], ["C", "2a", 0.3953, 0.8813, 0.4407], ["H", "2a", 0.036, 0.7877, 0.8885], ["H", "2a", 0.1223, 0.4751, 0.7385], ["H", "2a", 0.1361, 0.5461, 0.5084], ["H", "2a", 0.1737, 0.5734, 0.9604], ["H", "2a", 0.1904, 0.0204, 0.6927], ["H", "2a", 0.3717, 0.9496, 0.9429], ["H", "2a", 0.4544, 0.3364, 0.5711], ["H", "2a", 0.5056, 0.7431, 0.0259], ["O", "2a", 0.0821, 0.1792, 0.885], ["O", "2a", 0.261, 0.3483, 0.3349], ["O", "2a", 0.4266, 0.4745, 0.2044], ["O", "2a", 0.4673, 0.5353, 0.7832], ["N", "2a", 0.2242, 0.8629, 0.1972], ["N", "2a", 0.4218, 0.4142, 0.3154]], "relaxed_in": "r²SCAN+rVV10", "starting_structure": "a measured one from the Crystallography Open Database"}, "values": {"r²SCAN_gap_without_the_coupling_eV": 2.79, "r²SCAN_gap_with_the_coupling_eV": 2.79, "valence_top_at": "near k = (0, 0, 0.33)", "conduction_bottom_at": "near k = (0.25, 0, 0.33)", "valence_spin_splitting_meV": 0, "conduction_spin_splitting_meV": 1}, "ground_state": {"method": "r²SCAN+rVV10", "program": "dft", "energy_above_hull_meV_per_atom": 338, "magnetic_order": "none"}, "notes_on_the_results": {"notes": ["Without the coupling, neither edge is a threefold level that lies clear of the other bands, so no split-off energy is given.", "Spins at the valence edge: the band's two branches lie within 1 meV of each other. The edge lies 0.107 Å⁻¹ from the zone-boundary point k = (0, 0, 0.5), where time reversal makes them meet, and 5.4 meV higher than the band there. That is more than the splitting, so the edge has been moved by something else, and no linear coefficient describes it.", "Spins at the conduction edge: the band's two branches lie within 1 meV of each other. The edge is a valley away from the k-points at which time reversal makes them meet, so it has no linear coefficient."]}, "run_times": {"this_property": ["r²SCAN single point, 2 runs (48 atoms): 8 s (24 k-points) and 19 s (90 k-points) on 16 vCPUs (AMD EPYC).", "r²SCAN single point with band energies, 3 runs (48 atoms, 24 k-points): from 20 s (bands at 77 k-points) to 24 s (bands at 43 k-points) on 16 vCPUs (AMD EPYC), summing to 64 s.", "r²SCAN+SOC single point with band energies (48 atoms, 24 k-points, with a search for the band edges over many further k-points): 1.9 min on 16 vCPUs (AMD EPYC).", "Together these used 54 vCPU-minutes."]}}